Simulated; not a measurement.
{"formula": "GaS", "space_group": "R3m", "property": "one free layer's structure and bands, and the energy to peel it off the crystal", "method": {"name": "r²SCAN+rVV10, with HSE06 for the gap that is marked so", "program": "dft", "known_error": "In our tests its exfoliation energies lay within the wide scatter of measurements for three crystals and 35% under the one measurement for a fourth, the gaps of 11 monolayers were on average a fifth narrower than tunnelling spectra give on a substrate (which itself narrows them), and the ionisation energies of three dichalcogenides were within 0.15 eV of the usual values on a substrate, so that with the narrow gaps their affinities came out 0.4 to 0.6 eV too large, while wide-gap BN's ionisation energy was 1.5 eV too small. Those tests were all without HSE06."}, "notes": ["The layer's values leave out spin–orbit coupling.", "The shortest contact between the crystal's layers is S–S.", "The layer was relaxed with about 14 Å of vacuum between its images, keeping its symmetry, and wasn't tested for distortions or unstable vibrations. Its cell is converged to about 0.3% by its stress, with any steps made between relaxations in fixed cells.", "The space group and the ground state are the bulk crystal's, as are the sizes of the errors in the later notes, though their warnings about the method hold for the layer too.", "The remaining notes are on the crystal's structure and ground state.", "The gap in r²SCAN+rVV10 is typically 20 to 30% too narrow, by our tests."], "caution": "Some of these results are doubtful; see the notes after them.", "structure": {"free_layer": {"layer_group_in_its_standard_setting": "p-6m2", "cell": {"a": 3.58, "b": 3.58, "gamma": 120.0}, "columns": ["element", "x", "y", "height_Å"], "atoms": [["Ga", 0.6667, 0.3333, -1.219], ["Ga", 0.6667, 0.3333, 1.219], ["S", 0.0, 0.0, -2.291], ["S", 0.0, 0.0, 2.291]], "relaxed_in": "r²SCAN+rVV10"}, "bulk_crystal": {"cell": {"a": 3.58, "c": 23.282}, "sites": [["Ga", "3a", 0, 0, 0], ["Ga", "3a", 0, 0, 0.1047], ["S", "3a", 0, 0, 0.2874], ["S", "3a", 0, 0, 0.484]], "relaxed_in": "r²SCAN+rVV10", "starting_structure": "a calculated one from the Alexandria database"}}, "values": {"exfoliation_energy_meV_per_Å2": 15.4, "exfoliation_energy_meV_per_atom": 43, "layer_band_gap_eV": 2.79, "layer_gap_is_direct": false, "layer_least_direct_gap_eV": 3.25, "layer_valence_top_at": "a point 0.2 of the way from Γ to K", "layer_conduction_bottom_at": "M", "layer_band_gap_hse06_eV": 3.27, "layer_ionisation_energy_eV": 6.49, "layer_electron_affinity_eV": 3.69, "layer_magnetic_order": "none", "layer_thickness_between_outermost_nuclei_Å": 4.58, "layer_strain_when_freed_percent": 0.0, "layer_spacing_in_the_crystal_Å": 7.76, "shortest_contact_between_layers_Å": 3.79}, "ground_state": {"method": "r²SCAN+rVV10", "program": "dft", "energy_above_hull_meV_per_atom": 0, "magnetic_order": "none"}, "notes_on_the_results": {"notes": ["Where the edges lie is less sure than the gap, since other valleys may come close.", "In HSE06, by the DFT code, at the same positions and without spin–orbit coupling, the layer's gap is 3.27 eV, indirect by 0.50 eV. The crystal's gap in HSE06 is 2.34 eV."]}, "run_times": {"this_property": ["r²SCAN+rVV10 single point, 4 runs (4 atoms): from 6 s to 9 s (both of those: 196 k-points) on 4 vCPUs (AMD EPYC), summing to 27 s.", "r²SCAN+rVV10 relaxation in a fixed cell, 2 runs (4 atoms, 49 k-points, cell with vacuum): 6 s (3 steps) and 8 s (4 steps) on 4 vCPUs (AMD EPYC).", "r²SCAN+rVV10 single point with band energies, 2 runs (4 atoms, 49 k-points, cell with vacuum): 10 s (bands at 39 k-points) and 12 s (bands at 54 k-points) on 4 vCPUs (AMD EPYC).", "HSE06 single point with band energies, 2 runs (4 atoms): 11 s (100 k-points, bands at 2 k-points) and 23 s (98 k-points, bands at 6 k-points, cell with vacuum) on 16 vCPUs (AMD EPYC).", "Together these used 13 vCPU-minutes."]}}